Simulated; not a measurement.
{"formula": "Fe", "space_group": "P6_3/mmc", "property": "orbital make-up of the electronic states", "method": {"name": "r²SCAN, with Löwdin's projections of the states", "program": "our DFT code", "known_error": "In our tests on 61 crystals, our DFT code and VASP agreed within 0.05 eV on a centre and 1 point on a share nine times in ten, but another choice of orbitals often changes a share by 10 to 60% of itself, and typically moves a centre by 0.1 eV, or by 0.3 for an early metal's d and 0.7 for a metal's p."}, "notes": ["Our DFT code projects the states on free atoms' orbitals, made orthogonal by Löwdin's method, and our own script averages over energy, so counts and shares are approximate.", "A shell's centre is the mean energy of the middle 80% of its filled states, over all its element's atoms, and its marks are the means around their 10% and 90% points. Its count includes its share of the bonds, so a formally empty shell has one too.", "Energies are from the Fermi level, and states are counted down to −12 eV. A shell may have gaps between its marks, so its centre is a mean and needn't be a level. Weight in a distant band can pull a mark far out, and the centre too.", "Densities of states are of both spins, and are converged to about 5%, except beside narrow peaks and in dips. Those at the Fermi level are averaged over about 0.1 eV, so beside a steep edge they take in its tail.", "The rest of the states lies in shells that aren't named, such as most elements' outer s, or in no orbital, as between the atoms. Most metals' empty p shells aren't projected on, so their neighbours' counts and shares take in part of that weight.", "The remaining notes are on the crystal's structure and ground state.", "r²SCAN can give a metal moments that are too large, or that the real one lacks, and can choose the wrong order."], "caution": "The crystal's structure or ground state is in some doubt; see the notes after the results.", "structure": {"cell": {"a": 2.531, "c": 4.39}, "sites": [["Fe", "2c", "1/3", "2/3", 0.25]], "relaxed_in": "r²SCAN", "starting_structure": "a calculated one from the Materials Project"}, "values": {"filled_shells": {"Fe 3d": {"electrons_per_atom": 6.7, "centre_eV": -2.67, "lower_mark_eV": -4.7, "upper_mark_eV": -0.8}}, "states_at_the_fermi_level_per_eV_per_atom": 1.04, "mean_states_per_eV_per_atom_in_ranges_from_the_fermi_level": {"−1.5 to 0 eV": 1.06, "−0.3 to 0 eV": 1.13, "0 to 0.3 eV": 0.97, "0 to 1.5 eV": 0.83}, "shares_at_the_fermi_level_percent": {"Fe 3d": 84, "the rest": 16}, "states_at_the_fermi_level_per_eV_per_atom_of_its_element": {"Fe 3d": 0.87}}, "ground_state": {"method": "r²SCAN", "program": "our DFT code", "energy_above_hull_meV_per_atom": 168, "magnetic_order": "ferromagnetic"}, "notes_on_the_results": {"notes": ["Within 1.5 eV of the Fermi level the density of states, per eV and atom and averaged over about 0.1 eV, is highest (2.15) at −1.35 eV. Within 1.5 eV of the Fermi level it is lowest (0.48) at −0.95 eV.", "The remaining notes are on the crystal's structure and ground state.", "Another structure of this formula, a measured one (COD 9006587) in space group Im-3m, lies 168 meV per atom below the crystal."]}, "run_times": {"this_property": ["Our DFT code, r²SCAN single point with density of states, 2 runs (2 atoms, 13,500-point k-mesh for the density of states, spin-polarised): 22 s (2,048 k-points) and 39 s (6,912 k-points) on 4 vCPUs (Intel Xeon)."]}}